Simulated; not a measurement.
{"formula": "SrGeO3", "space_group": "P-1", "property": "point defect", "of": {"defect": "Cl on O's site", "site": ["O", "2i", 0.42, 0.0971, 0.8444]}, "method": {"name": "HSE06 supercell at one k-point, with the atoms held where r²SCAN left them after a search in PBEsol, and corrected for its size", "program": "VASP 6.6.1, with our DFT code for the band gap and the permittivities, and pydefect 0.10.1 for the correction"}, "notes": ["Charges from +1 to −1 were calculated, in a supercell of 120 atoms whose images lie 11.7 Å apart. There, at one mean-value k-point, away from Γ, VASP relaxed 13 defect structures with PBEsol, and then, with r²SCAN, the best at each charge that the defect held. A relaxation stops, often at its first step in the second functional, once it is predicted to gain under 4 meV more in the first or 8 meV in the second, and that gain is counted. One that runs out of steps may have up to 50 meV left. The size correction (after Kumagai and Oba) uses a static permittivity of 8.2 to 10.4 by axis. Of three sites it is on the one that is lowest at a charge of +1, by 0.14 and 0.87 eV in PBEsol. Its other charges were started only there, and on another site its levels may differ. Of the 18 sites that O has, only three were calculated.", "The remaining notes are on the crystal's structure and ground state.", "The gap in r²SCAN is typically 20 to 30% too narrow, by our tests."], "caution": "Some of these results are doubtful; see the notes after them.", "values": {"host_band_gap_eV": 5.25, "stable_charges": [1, -1], "transition_levels": [{"charges": "+1/-1", "above_valence_band_eV": 3.95, "below_conduction_band_eV": 1.3}]}, "structure": {"cell": {"a": 8.664, "b": 9.956, "c": 11.178, "alpha": 73.93, "beta": 89.95, "gamma": 77.87}, "sites": [["Sr", "2i", 0.0681, 0.1484, 0.1562], ["Sr", "2i", 0.1011, 0.1488, 0.5155], ["Sr", "2i", 0.2483, 0.4979, 0.0105], ["Sr", "2i", 0.2486, 0.5023, 0.5087], ["Sr", "2i", 0.4153, 0.8501, 0.3371], ["Sr", "2i", 0.4237, 0.8425, 0.9858], ["Ge", "2i", 0.0032, 0.4952, 0.7507], ["Ge", "2i", 0.1056, 0.7909, 0.2165], ["Ge", "2i", 0.2406, 0.2034, 0.861], ["Ge", "2i", 0.2546, 0.7949, 0.7108], ["Ge", "2i", 0.4, 0.2037, 0.359], ["Ge", "2i", 0.4972, 0.5068, 0.7487], ["O", "2i", 0.0037, 0.5866, 0.86], ["O", "2i", 0.0426, 0.4141, 0.4035], ["O", "2i", 0.0774, 0.8963, 0.635], ["O", "2i", 0.0903, 0.1094, 0.8434], ["O", "2i", 0.1234, 0.6265, 0.178], ["O", "2i", 0.1308, 0.7631, 0.3757], ["O", "2i", 0.1849, 0.3684, 0.7403], ["O", "2i", 0.2308, 0.8965, 0.1409], ["O", "2i", 0.2436, 0.76, 0.8708], ["O", "2i", 0.2507, 0.2393, 0.0035], ["O", "2i", 0.2732, 0.1024, 0.3294], ["O", "2i", 0.3148, 0.6288, 0.6745], ["O", "2i", 0.3675, 0.2398, 0.5009], ["O", "2i", 0.3836, 0.3672, 0.2382], ["O", "2i", 0.4015, 0.8937, 0.6467], ["O", "2i", 0.42, 0.0971, 0.8444], ["O", "2i", 0.4539, 0.5865, 0.3588], ["O", "2i", 0.4949, 0.4154, 0.903]], "relaxed_in": "r²SCAN", "starting_structure": "a measured one from the Crystallography Open Database"}, "ground_state": {"method": "r²SCAN", "program": "our DFT code", "energy_above_hull_meV_per_atom": 0, "magnetic_order": "none"}, "notes_on_the_results": {"notes": ["VASP then ran HSE06 on three of the defect's structures and on the perfect cell, with the atoms held. Those are the states that were stable in r²SCAN or might become so, and the hybrid hasn't tested any other charge. The valence-band top is the perfect cell's highest level, moved by r²SCAN's step from its k-point to the true top, and the gap of 5.2 eV is HSE06's by our DFT code.", "As the Fermi level rises through the gap, the defect's charge goes from +1 to −1. (+1/−1) lies 3.95 eV above the valence-band top and 1.30 eV below the conduction-band bottom. It takes more than one electron at once (negative U), and there the charge 0 lies 0.48 eV higher.", "Counting from the valence-band top, the study from r²SCAN's energies, in the same gap, has (+1/−1) at 3.86 eV.", "At a charge of +1, it has 1 Ge at 2.21 Å and 3 Sr at 2.91 to 3.08 Å, where O had 1 Ge at 1.73 Å and 3 Sr at 2.48 to 2.60 Å, and lies 0.5 Å off the site, and one Sr atom has moved 0.7 Å away from the defect's site. At a charge of −1, it has 3 Sr at 2.66 to 2.98 Å, 5 O at 2.78 to 3.18 Å and 1 Ge at 3.00 Å, where O had 1 Ge at 1.73 Å, 3 Sr at 2.48 to 2.60 Å and 1 O at 3.05 Å (of which 1 Sr is now 3.42 Å away and 1 Ge is now 3.42 Å away), and lies 2.0 Å off the site, and one O atom has moved 0.8 Å away from the defect's site.", "At a charge of −1 it has moved so far that it is really an interstitial beside a vacancy. Only the nearest neighbours are listed, so longer bonds may be left out.", "HSE06 often makes so wide a gap too narrow, by a few tenths of an eV or, in the widest, by over 2 eV, so levels may lie further from one edge or both than is given, and one just inside the true gap may be missed."], "on_the_method": {"known_error": "Twenty donors' levels were 0.13 eV from measured ones on average, but the eight deeper than 0.1 eV were 0.3 off and the worst 1.2."}}, "run_times": {"this_property": ["Our DFT code, r²SCAN single point (60 atoms, 12 k-points): 23 s on 4 vCPUs (Intel Xeon 6975P-C).", "Our DFT code, HSE06 single point with band energies (60 atoms, 8 k-points, bands at 1 k-point): 7.6 min on 32 vCPUs (Intel Xeon).", "Our DFT code, r²SCAN single point with band energies (60 atoms, 24 k-points, bands at 4 k-points): 90 s on 4 vCPUs (Intel Xeon 6975P-C).", "Our DFT code, r²SCAN DFPT Γ-point phonons, permittivity and Born charges with their ground state (60 atoms, 12 k-points, further k-points of its own for the field's response): 6.8 min on 16 vCPUs (AMD EPYC).", "pydefect, finite-size charge corrections, 14 runs: 2 to 3 s each on 4 vCPUs, summing to 33 s.", "Its runs, timed or not, include those on the perfect crystal, and the semilocal search for the defect's structures."]}}